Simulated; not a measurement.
{"formula": "NaCrGeS3", "space_group": "P2_1/m", "property": "magnetic ground state among collinear orders", "method": {"name": "r²SCAN+rVV10", "program": "dft", "known_error": "On insulators without a U in our tests, it told rightly whether a magnet has a net moment or is an antiferromagnet in 124 of 135, missed measured ordered moments by 0.4 μB on average, and gave an order to 9 of 22 that really have none. Its competing phases and elements may have used any of our builds. Put on one zero, their energies agreed within 0.13 meV per atom in nine of ten, but about one magnetic run in fifty ended in another state."}, "notes": ["The moments are spins alone, and a site's is that within a sphere whose radius is about 0.4 of its atom's shortest bond.", "A label such as S2 counts that element's sites, in the structure's order.", "Without a U, the gap in r²SCAN+rVV10 of a compound with moments on an open d shell can be several times too narrow."], "caution": "Some of these results are doubtful; see the notes after them.", "values": {"magnetic_order": "antiferromagnetic", "kind_of_order_is_decided_in_this_method": true, "net_moment_μB_per_formula_unit": 0.0, "site_moments_μB": {"Cr": [2.72, -2.72], "S2": [0.05, -0.05], "S3": [0.03, -0.03]}, "list_of_orders": [{"order": "spins opposed in none of the Cr–Cr pairs at 3.50 Å, all at 6.58 Å and none at 7.72 Å", "energy_meV_per_magnetic_atom": -0.4}, {"order": "spins opposed in none of the Cr–Cr pairs at 3.50 Å, half at 6.58 Å and none at 7.72 Å", "energy_meV_per_magnetic_atom": -0.2}, {"order": "parallel spins", "energy_meV_per_magnetic_atom": 0}, {"order": "spins opposed in none of the Cr–Cr pairs at 3.50 Å, all at 6.58 Å and all at 7.72 Å", "energy_meV_per_magnetic_atom": 4.1}, {"order": "the ground state's order (spins opposed in all of the Cr–Cr pairs at 3.50 Å, all at 6.58 Å and none at 7.72 Å)", "energy_meV_per_magnetic_atom": 4.7}]}, "structure": {"cell": {"a": 6.608, "b": 3.572, "c": 10.35, "beta": 103.25}, "sites": [["Na", "2e", 0.0533, 0.25, 0.1657], ["Cr", "2e", 0.5505, 0.25, 0.1447], ["Ge", "2e", 0.3651, 0.25, 0.5599], ["S", "2e", 0.2753, 0.25, 0.9462], ["S", "2e", 0.6197, 0.25, 0.7611], ["S", "2e", 0.8108, 0.25, 0.3557]], "relaxed_in": "r²SCAN+rVV10", "starting_structure": "a calculated one from the Open Quantum Materials Database"}, "ground_state": {"method": "r²SCAN+rVV10", "program": "dft", "energy_above_hull_meV_per_atom": 12}, "notes_on_the_results": {"notes": ["By their coarse meshes of k-points, the list's energies can be several meV off.", "Spins are opposed in all of the Cr–Cr pairs at 3.42 Å and in none at 3.57 Å. The spins form (101) layers 1.9 to 3.0 Å apart, two up and two down.", "This is the lowest state found from 12 collinear starts. The list's distances and energies, per Cr, are from rougher runs with fewer k-points, on the structure relaxed from parallel spins. With the two compared states relaxed and with the full k-points, this state lies 3.4 meV per Cr below parallel spins. The order that is lowest in the list ends 3.1 meV per Cr above this one. The list leaves out further states, from +4.3 up."]}}